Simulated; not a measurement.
{"formula": "Na6WO6", "space_group": "R-3", "property": "lattice thermal conductivity", "of": {"temperature_K": 300}, "method": {"name": "the phonons' Boltzmann equation with three-phonon, four-phonon and isotope scattering, and wave-like tunnelling between branches, on forces from r²SCAN", "program": "The DFT code, phono3py 4.13 and FourPhonon 1.3, with our own scripts for the force constants", "known_error": "In our test of r²SCAN near 300 K on 44 crystals that are bonded in three dimensions, it lay typically 13% above single crystals' measured values and 50% above polycrystals', and one in ten was off by a factor of 2."}, "notes": ["The crystal is taken as perfectly ordered, and any mixing of its elements on one kind of site, as in a solid solution, would usually lower the conductivity, and greatly if their masses differ widely.", "The conductivity is a mean over directions, for the perfect lattice as it is at 0 K, whether or not that survives to this temperature.", "The force constants were fitted to the forces in 108 randomly displaced supercells, with Born charges found by perturbation theory with r²SCAN.", "The strongest bonds set the cubic forces' share, which says little of a loosely held atom.", "The carriers' medians are weighted by the heat that each mode carries, and that of the free path needn't be the product of the other two. These medians follow whichever modes still carry the heat, so more scattering can raise them.", "Branches are counted from the lowest at each wavevector.", "The phonons' mesh has 525 wavevectors, and a listed mode's share of the heat is that of all its equivalent wavevectors together. The modes nearest Γ also stand for the longer waves that the mesh misses, so their shares, and those of the lowest frequencies, depend on the mesh.", "Tunnelling between branches is in the conductivity, and is left out of the shares of the heat and of the medians.", "Wavevectors q are in the reciprocal axes of the conventional cell.", "The values leave out spin–orbit coupling.", "The remaining notes are on the crystal's structure and ground state.", "In a wide-gap oxide of Ti, V, Nb, Ta, Mo or W, the gap in r²SCAN is typically 0 to 15% below the measured edge of absorption, by our tests."], "structure": {"cell": {"a": 8.847, "c": 7.362}, "sites": [["Na", "18f", 0.046, 0.2613, 0.6696], ["W", "3a", 0, 0, 0], ["O", "18f", 0.045, 0.1975, 0.154]], "relaxed_in": "r²SCAN", "starting_structure": "a calculated one, made by putting other elements into a structure from the Materials Project or the Crystallography Open Database and relaxing it with the learned potential PET-OMat"}, "values": {"conductivity_W_per_m_K": 3.5, "conductivity_by_axis_W_per_m_K": {"a": 3.9, "b": 3.9, "c": 2.6}, "isotopically_pure_conductivity_W_per_m_K": 3.5, "conductivity_in_100_nm_grains_W_per_m_K": 2.8, "conductivity_by_axis_within_one_100_nm_grain_W_per_m_K": {"a": 3.1, "b": 3.1, "c": 2.2}, "frequency_below_which_heat_is_carried_in_100_nm_grains_cm-1": {"50%": 74, "90%": 236}, "percent_of_heat_by_the_lowest_three_branches_in_100_nm_grains": 80, "lattice_thermal_diffusivity_mm2_per_s": 1.3, "isochoric_heat_capacity_MJ_per_m3_K": 2.64, "heat_carriers": {"median_free_path_nm": 18, "median_speed_km_per_s": 3.0, "median_lifetime_ps": 5.7, "percent_of_heat_capacity_that_carries_half_the_heat": 1.1}, "frequency_below_which_heat_is_carried_cm-1": {"50%": 64, "90%": 209}, "percent_of_heat_by_frequency_cm-1": {"0 to 50": 32, "50 to 100": 47, "100 to 150": 6, "150 to 200": 4, "200 to 250": 4, "250 to 300": 2, "300 to 350": 1, "over 350": 4}, "percent_of_heat_by_branch": {"1": 27, "2": 33, "3": 24, "4": 1, "5": 1, "6": 1, "7 to 39": 14}, "modes_that_carry_the_most_heat": [{"branch": 3, "at": "q = (1/5, 0, 0)", "equivalent_wavevectors": 6, "frequency_cm-1": 46, "speed_km_per_s": 5.2, "lifetime_ps": 13, "percent_of_heat": 6.2}, {"branch": 2, "at": "q = (1/5, 0, 0)", "equivalent_wavevectors": 6, "frequency_cm-1": 31, "speed_km_per_s": 3.9, "lifetime_ps": 22, "percent_of_heat": 5.7}, {"branch": 1, "at": "q = (0, 1/5, 1/7)", "equivalent_wavevectors": 6, "frequency_cm-1": 28, "speed_km_per_s": 3.3, "lifetime_ps": 30, "percent_of_heat": 4.7}, {"branch": 3, "at": "q = (1/5, 0, 1/7)", "equivalent_wavevectors": 6, "frequency_cm-1": 60, "speed_km_per_s": 5.1, "lifetime_ps": 7.7, "percent_of_heat": 2.9}, {"branch": 2, "at": "q = (0, 1/5, 1/7)", "equivalent_wavevectors": 6, "frequency_cm-1": 39, "speed_km_per_s": 3.7, "lifetime_ps": 13, "percent_of_heat": 2.7}, {"branch": 2, "at": "q = (2/5, −1/5, 1/7)", "equivalent_wavevectors": 6, "frequency_cm-1": 56, "speed_km_per_s": 3.3, "lifetime_ps": 14, "percent_of_heat": 1.8}, {"branch": 3, "at": "q = (0, 0, 1/7)", "equivalent_wavevectors": 2, "frequency_cm-1": 23, "speed_km_per_s": 3.5, "lifetime_ps": 31, "percent_of_heat": 1.7}, {"branch": 1, "at": "q = (1/5, 0, 0)", "equivalent_wavevectors": 6, "frequency_cm-1": 26, "speed_km_per_s": 3.3, "lifetime_ps": 8.5, "percent_of_heat": 1.6}], "heat_capacity_weighted_anharmonic_linewidth_percent_of_frequency": 2.8, "cubic_forces_at_classical_thermal_displacements_percent_of_harmonic": 20, "four_phonon_percent_of_heat_carrying_phonons_scattering": 7, "tunnelling_percent_of_conductivity": 10}, "ground_state": {"method": "r²SCAN", "program": "dft", "energy_above_hull_meV_per_atom": 5, "magnetic_order": "none"}, "notes_on_the_results": {"notes": ["The conductivity would be 8% higher without four-phonon scattering, and unchanged in the relaxation-time approximation.", "Our own correction for the longest sound waves, which phono3py's mesh samples poorly, gives 12% of the conductivity.", "The grains' walls are taken to scatter every phonon. The conductivity in grains includes 0.36 W/(m K) of tunnelling, which was calculated again with the walls' scattering added to the modes' widths. The values by axis within one grain include tunnelling.", "Tunnelling isn't calculated again for the mean values without four-phonon scattering and with one isotope of each element, but is held at 0.35 W/(m K).", "By the fitted force constants, the lowest optical mode at Γ is 142 cm⁻¹, moving the atoms mostly perpendicular to c, with 86% of its kinetic energy on Na and 12% on W; and the lowest mode of the waves that double the cell, at q = (1/2, 0, 1/2), is 54 cm⁻¹, with 52% of its kinetic energy on W, 26% on Na and 22% on O. A mode can be low because its atoms are heavy, so these shares needn't show which atom is held most loosely.", "A separate calculation of its harmonic spectrum, by frozen waves, found no imaginary mode at its own wavevectors."]}, "run_times": {"this_property": ["Drawing of randomly displaced supercells: 2 s on 4 vCPUs (AMD EPYC).", "r²SCAN single point, 46 runs: from 10 s (39 atoms, 2×2×2 k-mesh) to 31 s (52 atoms, 6 k-points) on 4 vCPUs (Intel Xeon), summing to 14 min.", "r²SCAN single point, 66 runs: from 7 s (65 atoms, 6 k-points) to 22 s (65 atoms, 2×2×2 k-mesh) on 16 vCPUs, summing to 14 min.", "r²SCAN DFPT permittivity and Born charges with their ground state (13 atoms, 4×4×4 k-mesh, further k-points of its own for the field's response): 13 s on 16 vCPUs (Intel Xeon).", "phono3py and FourPhonon, phonon Boltzmann transport with three-phonon scattering and randomly sampled four-phonon processes, after a fit of force constants to given forces (13 atoms, 525 three-phonon q-points): 3.5 min on 16 vCPUs (Intel Xeon).", "Together these used 5.7 vCPU-hours."]}}